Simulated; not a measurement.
{"formula": "Zn4P6ON12", "space_group": "I-43m", "property": "effective masses", "method": {"name": "r²SCAN without spin–orbit coupling or phonons, as the bare bands' conductivity masses, averaged over each edge's carriers at 300 K", "program": "The DFT code and BoltzTraP2 26.3.1", "known_error": "In our tests against HSE06 with spin–orbit coupling, r²SCAN's mean masses were 8% off for the electrons of 12 semiconductors and 13% off for the holes of nine, which were mostly too light."}, "notes": ["The distance to the next band is the least at one k-point, among the states within 0.1 eV of the edge.", "The remaining notes are on the crystal's structure and ground state.", "The gap in r²SCAN is typically 20 to 30% too narrow, by our tests."], "structure": {"cell": {"a": 8.023}, "sites": [["Zn", "8c", 0.1483, 0.1483, 0.1483], ["P", "12d", 0.25, 0.5, 0], ["O", "2a", 0, 0, 0], ["N", "24g", 0.1374, 0.1374, 0.4015]], "relaxed_in": "r²SCAN", "starting_structure": "a calculated one from the Materials Project"}, "values": {"electron_mass_mₑ": 0.99, "electron_density_of_states_mass_mₑ": 1.5, "effective_density_of_conduction_states_at_300_K_per_cm3": 4.8e+19, "conduction_bottom_at": "Γ", "distance_to_the_next_conduction_band_eV": 1.22, "hole_mass_mₑ": 2.5, "hole_density_of_states_mass_mₑ": 8.6, "effective_density_of_valence_states_at_300_K_per_cm3": 6.4e+20, "valence_top_at": "N", "distance_to_the_next_valence_band_eV": 0.0}, "ground_state": {"method": "r²SCAN", "program": "dft", "energy_above_hull_meV_per_atom": 0, "magnetic_order": "none"}, "run_times": {"this_property": ["r²SCAN single point with band energies, 2 runs (23 atoms, 32 k-points): 11 s (bands at 10 k-points) and 13 s (bands at 16 k-points) on 4 vCPUs (AMD EPYC).", "r²SCAN single point with band energies, 4 runs (23 atoms, 32 k-points): from 13 s (bands at 92 k-points) to 40 s (bands at 320 k-points) on 16 vCPUs (AMD EPYC), summing to 1.9 min.", "BoltzTraP2, band interpolation and Boltzmann transport (23 atoms, 7 bands, 316 irreducible k-points): 10 s on 4 vCPUs (Intel Xeon).", "Together these used 33 vCPU-minutes."]}}